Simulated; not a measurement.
{"formula": "Sr2ScZrO6", "space_group": "C2/m", "property": "orbital make-up of the electronic states", "method": {"name": "r²SCAN, with Löwdin's projections of the states", "program": "our DFT code", "known_error": "In our tests on 61 crystals, our DFT code and VASP agreed within 0.05 eV on a centre and 1 point on a share nine times in ten, but another choice of orbitals often changes a share by 10 to 60% of itself, and typically moves a centre by 0.1 eV, or by 0.3 for an early metal's d and 0.7 for a metal's p."}, "notes": ["Our DFT code projects the states on free atoms' orbitals, made orthogonal by Löwdin's method, and our own script averages over energy, so counts and shares are approximate.", "A shell's centre is the mean energy of the middle 80% of its filled states, over all its element's atoms, and its marks are the means around their 10% and 90% points. Its count includes its share of the bonds, so a formally empty shell has one too.", "What a shell has below the lowest energy that is counted, as in the 2s bands of N, O and F, is left out, so its count can be short.", "Energies are from the Fermi level, and states are counted down to −12 eV. A shell may have gaps between its marks, so its centre is a mean and needn't be a level. Weight in a distant band can pull a mark far out, and the centre too.", "Densities of states are of both spins, and are converged to about 5%, except beside narrow peaks and in dips. Those at the Fermi level are averaged over about 0.1 eV, so beside a steep edge they take in its tail.", "The rest of the states lies in shells that aren't named, such as most elements' outer s, or in no orbital, as between the atoms. Most metals' empty p shells aren't projected on, so their neighbours' counts and shares take in part of that weight.", "The empty d shell of Sr is projected on for the shares, and not for the counts.", "The d shells of Sr and Sc are wide enough to take in part of the neighbours' states, so their weight in the filled states and at the Fermi level can be too high.", "The remaining notes are on the crystal's structure and ground state.", "r²SCAN can give a metal moments that are too large, or that the real one lacks, and can choose the wrong order."], "caution": "The crystal's structure or ground state is in some doubt; see the notes after the results.", "structure": {"cell": {"a": 10.032, "b": 5.801, "c": 5.831, "beta": 125.38}, "sites": [["Sr", "4i", 0.2504, 0, 0.7594], ["Sc", "2a", 0, 0, 0], ["Zr", "2d", 0, 0.5, 0.5], ["O", "4i", 0.2504, 0, 0.327], ["O", "8j", 0.0416, 0.2502, 0.7912]], "relaxed_in": "r²SCAN", "starting_structure": "a calculated one from the Alexandria database"}, "values": {"filled_shells": {"Sc 3d": {"electrons_per_atom": 1.2, "centre_eV": -2.16, "lower_mark_eV": -3.1, "upper_mark_eV": -1.0}, "Zr 4d": {"electrons_per_atom": 1.8, "centre_eV": -2.61, "lower_mark_eV": -3.2, "upper_mark_eV": -1.5}, "O 2p": {"electrons_per_atom": 5.0, "centre_eV": -1.54, "lower_mark_eV": -3.0, "upper_mark_eV": -0.3}}, "states_at_the_fermi_level_per_eV_per_atom": 0.62, "mean_states_per_eV_per_atom_in_ranges_from_the_fermi_level": {"−1.5 to 0 eV": 1.04, "−0.3 to 0 eV": 0.85, "0 to 0.3 eV": 0.33, "0 to 1.5 eV": 0.067}, "shares_at_the_fermi_level_percent": {"O 2p": 95, "Sr 4d": 2, "the rest": 2}, "states_at_the_fermi_level_per_eV_per_atom_of_its_element": {"Sr 4d": 0.073, "Sc 3d": 0.025, "Zr 4d": 0.02, "O 2p": 0.98}}, "ground_state": {"method": "r²SCAN", "program": "our DFT code", "energy_above_hull_meV_per_atom": 87, "magnetic_order": "ferromagnetic"}, "notes_on_the_results": {"notes": ["Within 1.5 eV of the Fermi level the density of states, per eV and atom and averaged over about 0.1 eV, is highest (1.43) at −0.45 eV. Within 1.5 eV of the Fermi level it is lowest (0.000) at the upper end of that range.", "The remaining notes are on the crystal's structure and ground state.", "The crystal's carriers and moments are those of holes in its anions' p bands. A functional without exact exchange spreads such holes too far, and so can a hybrid on the same symmetric structure. A real crystal would probably trap them, on single anions or in bonds between two, and not be a magnetic metal."]}, "run_times": {"this_property": ["Our DFT code, r²SCAN single point with density of states, 2 runs (10 atoms, 9×9×9 k-mesh, 16×16×16 k-mesh for the density of states, spin-polarised): 1.9 min each on 16 vCPUs (AMD EPYC).", "Of these, the runs added for the analysis of the shells (methods run: r²SCAN) used 30 vCPU-minutes.", "Of these, the runs added for the analysis of the Fermi level (methods run: r²SCAN) used 30 vCPU-minutes.", "A calculation may also rest on runs that weren't added for it."]}}